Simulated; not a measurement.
{"material": "amorphous Si₈₅Al₉B₆ oxynitride with 62% N", "family": "silicate glasses and oxynitrides", "design": {"base": "Si", "second": "B", "second_percent": 6, "third": "Al", "third_percent": 9, "fourth": null, "fourth_percent": 0, "nitrogen": 62}, "nominal_atomic_percent": {"Al": 3.64, "B": 2.43, "N": 36.89, "O": 22.61, "Si": 34.42}, "method": "One cell of this glass, which learned potentials quenched from the melt and DFT then relaxed. One cell's values scatter about the glass's. Springs kept the hot anions from pairing. So fast a quench leaves more disorder than a real glass has, and the composition may really crystallise or unmix. VASP then calculated the cells in r²SCAN+rVV10 at one k-point, without spin. A cell counts as relaxed if no force is over 0.15 eV/Å. A learned potential proposes how the ions follow a strain or a field, and directions in which it slides are pinned. That can leave one cell's modulus a fifth too high. The moduli are Voigt's averages, an upper bound. Neighbours are counted within 1.32 times the cation's usual distance to its three nearest anions, and their means are over the cations. The mean bond length averages each kind of bond's median. The formation energy is from the elements' crystals and molecules, whose runs had their own cutoff and k-meshes, with no correction. The electrons' responses are plain r²SCAN's. The spectrum is of independent electrons on a finer mesh, with the empty bands raised by HSE06's shift. Tauc's line is fitted where α is 30,000 to 200,000 per cm, and no gap is given where it ends well below the cells' lowest transitions. The index is at 633 nm, from ε∞ in a finite field, with that spectrum's dispersion.", "check_against_measurements": {"summary": "Against measurements on dense films and bulk glasses of oxides and oxynitrides, this method's mean error, and its root-mean-square error in a change, were: density 1% low and 5% (45 cases); Young's modulus 18% low and 21% (29 cases); index 1% high and 3% (34 cases); dielectric constant κ 3% low and 37% (76 cases); Tauc gap 13% low and 23% (31 cases, and 1 with no value). Over amorphous materials of all sorts, they were 1% high and 2% for 50 bond lengths, and 1% high and 13% for 53 coordination numbers. No formation energy or thermal conductivity was compared.", "properties": {"density": {"bar": "met", "least_change_taken_as_resolved": "12%"}, "Young's modulus": {"bar": "missed, with an error in a change of 21% (23% among films), against a bar of 11% and 64% for predicting no change", "least_change_taken_as_resolved": "26%"}, "refractive index": {"bar": "missed, with an error in a change of 4.1% among films, against a bar of 3.5% and 19% for predicting no change", "least_change_taken_as_resolved": "7%"}, "dielectric constant κ": {"bar": "missed, with an error in a change of 37% (45% among films), against a bar of 15% and 90% for predicting no change", "least_change_taken_as_resolved": "57%"}, "Tauc gap": {"bar": "missed, with an error in a change of 23%, against a bar of 9% and 39% for predicting no change", "least_change_taken_as_resolved": "26%"}, "mean bond length": {"bar": "missed, with an error in a change of 2.7% among films, against a bar of 2% and 22% for predicting no change", "least_change_taken_as_resolved": "4%"}, "mean coordination number": {"bar": "missed, with an error in a change of 13% (15% among films), against a bar of 10% and 69% for predicting no change", "least_change_taken_as_resolved": "17%"}}}, "caution": "Some of these results are doubtful; see the notes after them.", "atoms_in_the_cell": {"Al": 3, "B": 3, "N": 38, "O": 22, "Si": 35}, "density_g_per_cm3": 2.914, "youngs_modulus_gpa": 200.918, "mean_coordination": 3.976, "mean_bond_length_angstrom": 1.702, "formation_energy_ev_per_atom": -1.678, "static_dielectric_constant": 7.776, "refractive_index": 1.868, "tauc_gap_ev": 5.096, "bulk_modulus_gpa": 135.734, "shear_modulus_gpa": 80.156, "electronic_dielectric_constant": 3.409, "hse06_gap_between_levels_at_gamma_ev": 4.074, "failures": [], "structure_from_the_learned_potential": {"cubic_cell_side_angstrom": 10.417, "positions_angstrom": {"Al": [[2.167, 6.541, 2.918], [7.086, 1.967, 9.953], [5.765, 0.685, 6.472]], "B": [[1.544, 1.147, 9.716], [0.132, 5.162, 4.76], [7.534, 0.009, 3.23]], "N": [[9.249, 5.396, 4.21], [1.387, 3.612, 7.262], [0.769, 6.13, 5.648], [1.411, 8.697, 7.375], [3.972, 2.631, 8.153], [8.308, 10.24, 4.457], [0.38, 6.963, 2.381], [0.757, 5.998, 8.349], [1.702, 9.473, 2.085], [7.205, 3.282, 0.954], [2.986, 6.206, 6.792], [3.016, 6.256, 1.334], [7.251, 9.582, 2.046], [5.305, 7.787, 8.19], [2.575, 7.995, 4.458], [6.726, 3.217, 8.642], [1.186, 1.657, 0.632], [7.547, 7.641, 5.984], [9.878, 9.604, 1.073], [4.539, 9.901, 2.871], [8.582, 2.742, 4.314], [2.744, 0.348, 9.343], [9.434, 3.641, 8.373], [3.094, 5.437, 4.04], [9.889, 3.648, 1.799], [7.563, 8.162, 10.143], [6.675, 5.223, 4.152], [2.566, 0.947, 6.649], [1.293, 4.508, 10.349], [9.159, 5.533, 10.295], [5.198, 6.798, 5.749], [1.164, 7.644, 10.241], [3.03, 2.961, 5.235], [0.684, 3.922, 4.314], [0.677, 1.15, 8.538], [4.879, 1.243, 4.956], [4.538, 4.026, 10.389], [7.578, 4.653, 6.297]], "O": [[6.824, 1.171, 3.169], [2.392, 0.42, 4.07], [9.868, 1.638, 6.289], [5.305, 1.624, 10.359], [8.447, 7.805, 3.479], [5.652, 6.467, 0.056], [7.324, 1.424, 6.447], [5.721, 7.419, 2.636], [0.087, 1.362, 2.999], [3.365, 6.202, 9.351], [5.092, 5.061, 7.867], [5.329, 4.937, 1.987], [10.185, 8.608, 5.255], [7.957, 5.809, 1.994], [5.126, 8.939, 0.432], [5.638, 9.483, 5.918], [4.788, 2.373, 2.397], [5.309, 0.356, 8.142], [9.451, 7.873, 8.579], [7.61, 5.911, 8.397], [7.991, 0.526, 10.127], [2.217, 3.449, 2.396]], "Si": [[4.235, 6.414, 7.955], [3.235, 1.269, 5.132], [2.037, 6.133, 10.355], [5.104, 3.737, 8.78], [8.197, 9.606, 0.583], [8.498, 1.35, 5.391], [8.495, 4.399, 1.055], [1.138, 7.894, 5.699], [6.376, 5.954, 2.707], [0.63, 8.341, 1.312], [10.361, 4.8, 9.301], [9.272, 6.529, 2.978], [1.115, 3.329, 1.167], [10.0, 2.897, 3.363], [0.595, 0.419, 1.732], [0.035, 2.461, 7.583], [0.631, 7.705, 8.607], [8.021, 4.283, 4.706], [5.471, 3.226, 1.18], [4.286, 1.141, 9.079], [2.891, 9.493, 3.327], [5.656, 8.958, 1.988], [6.773, 6.073, 5.636], [1.51, 5.338, 6.99], [1.845, 10.405, 7.821], [8.433, 6.877, 9.404], [2.787, 2.685, 6.938], [3.595, 6.535, 5.208], [8.58, 8.579, 4.912], [7.813, 4.301, 7.946], [5.952, 8.128, 6.59], [5.22, 1.099, 3.341], [2.387, 3.901, 4.003], [5.887, 7.941, 9.817], [4.421, 5.586, 0.639]]}}, "structure_relaxed_by_dft": {"cubic_cell_side_angstrom": 10.412, "positions_angstrom": {"Al": [[2.163, 6.529, 2.873], [7.03, 1.956, 10.011], [5.741, 0.666, 6.423]], "B": [[1.528, 1.125, 9.72], [0.127, 5.153, 4.783], [7.542, 0.007, 3.224]], "N": [[9.252, 5.397, 4.211], [1.382, 3.612, 7.275], [0.746, 6.122, 5.699], [1.403, 8.702, 7.36], [3.951, 2.591, 8.18], [8.316, 10.235, 4.454], [0.375, 6.966, 2.381], [0.881, 5.999, 8.439], [1.697, 9.466, 2.102], [7.204, 3.307, 1.002], [2.996, 6.209, 6.797], [2.971, 6.246, 1.283], [7.255, 9.58, 2.04], [5.336, 7.772, 8.178], [2.573, 8.008, 4.472], [6.726, 3.176, 8.661], [1.191, 1.639, 0.639], [7.549, 7.632, 5.984], [9.882, 9.605, 1.074], [4.529, 9.917, 2.854], [8.571, 2.74, 4.304], [2.713, 0.311, 9.331], [9.429, 3.669, 8.341], [3.077, 5.453, 4.032], [9.9, 3.653, 1.806], [7.594, 8.163, 10.126], [6.676, 5.251, 4.148], [2.531, 0.963, 6.625], [1.307, 4.462, 10.334], [9.176, 5.532, 10.298], [5.192, 6.779, 5.784], [1.16, 7.675, 10.231], [3.038, 2.989, 5.255], [0.683, 3.914, 4.339], [0.655, 1.152, 8.539], [4.854, 1.255, 4.935], [4.58, 4.027, 10.405], [7.558, 4.634, 6.294]], "O": [[6.817, 1.161, 3.168], [2.386, 0.457, 4.041], [9.856, 1.643, 6.284], [5.285, 1.531, 10.3], [8.422, 7.802, 3.479], [5.679, 6.486, 0.082], [7.297, 1.41, 6.425], [5.697, 7.451, 2.647], [0.077, 1.354, 3.003], [3.44, 6.186, 9.359], [5.091, 5.001, 7.859], [5.302, 4.991, 1.999], [10.188, 8.591, 5.223], [7.951, 5.829, 1.992], [5.14, 8.949, 0.412], [5.644, 9.46, 5.834], [4.803, 2.416, 2.407], [5.21, 0.272, 8.045], [9.444, 7.787, 8.49], [7.582, 5.877, 8.416], [7.996, 0.548, 10.144], [2.212, 3.43, 2.416]], "Si": [[4.29, 6.388, 7.913], [3.214, 1.295, 5.124], [2.0, 6.123, 10.258], [5.101, 3.68, 8.796], [8.206, 9.61, 0.584], [8.488, 1.35, 5.383], [8.511, 4.404, 1.068], [1.137, 7.89, 5.703], [6.375, 5.997, 2.707], [0.634, 8.343, 1.314], [10.368, 4.777, 9.303], [9.266, 6.535, 2.986], [1.129, 3.309, 1.171], [10.001, 2.897, 3.369], [0.601, 0.416, 1.744], [0.028, 2.459, 7.585], [0.633, 7.722, 8.602], [8.011, 4.283, 4.697], [5.497, 3.375, 1.289], [4.271, 1.068, 9.065], [2.89, 9.504, 3.331], [5.651, 8.982, 1.976], [6.77, 6.063, 5.647], [1.531, 5.335, 7.013], [1.829, 10.412, 7.806], [8.431, 6.851, 9.392], [2.784, 2.689, 6.955], [3.585, 6.548, 5.205], [8.578, 8.575, 4.912], [7.785, 4.27, 7.947], [5.962, 8.138, 6.576], [5.213, 1.115, 3.326], [2.383, 3.907, 4.014], [5.912, 7.947, 9.805], [4.382, 5.624, 0.558]]}}, "notes_on_the_results": {"known_limit": "Over the 6 cells of amorphous Si₈₅Al₉B₆ oxynitride with 62% N, 2 of the 15 B atoms have only two neighbours. The learned potential's fast quench often leaves such atoms, so boron's coordination here, and the properties that depend on it, needn't be a real glass's."}, "run_times": ["melt and quench on the learned potential PET-MAD-S 1.6 (with VASP's single points, to correct its pressure), 6 runs (99 to 101 atoms): 5,025 to 6,547 s each on 4 vCPUs (AMD EPYC).", "r²SCAN+rVV10 relaxation in VASP, 6 runs (99 to 101 atoms): 244 to 641 s each on 16 vCPUs (AMD EPYC).", "r²SCAN response to a field in VASP, 4 runs (99 to 101 atoms): 540 to 1,094 s each on 16 vCPUs (AMD EPYC, Intel Xeon).", "r²SCAN+rVV10 force constants in VASP, 4 runs (99 to 101 atoms): 472 to 533 s each on 16 vCPUs (AMD EPYC).", "r²SCAN+rVV10 elastic constants in VASP, 6 runs (99 to 101 atoms): 588 to 836 s each on 16 vCPUs (AMD EPYC, Intel Xeon).", "HSE06 levels in VASP, 4 runs (99 to 101 atoms): 67 to 133 s each on 16 vCPUs (AMD EPYC).", "r²SCAN optical spectrum in VASP, 4 runs (99 to 101 atoms): 553 to 647 s each on 16 vCPUs (AMD EPYC, Intel Xeon)."]}